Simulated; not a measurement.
{"series": "3 layers of WSi₂N₄", "what_changes": "the stacking", "about": "These values are gathered from the members' own records, and the series may have further members that aren't given here. A pair of members is compared in the methods that have both. The methods disagree on it if two put it in opposite orders, each by more than any stated margin, and it's otherwise too close to tell if one is within that margin. Signs are counted likewise. A percentage is null where the mean size is within the margin. Agreement between methods doesn't show that they're right.", "quantities": [{"quantity": "the potential's step, in mV", "methods_and_checks": ["Plane-wave PAW DFT in VASP, for free-standing layers with static nuclei, each in its method's own structure. Any values in HSE06 or the RPA are instead single points on the r²SCAN+rVV10 structures. Each layer's type of structure is assumed, and it may never have been made in that form. A stacking's letters are its planes' sites from the bottom, with capitals for the anions and a space between layers. A step is the electrostatic potential in the vacuum above less that below. r²SCAN+rVV10's steps are 10% off measured ones in bilayers and 20% in thicker stacks, for BN and dichalcogenides. It puts MoS₂'s above those of WS₂, MoSe₂ and WSe₂, where the one study of all four puts it lowest. Binding energies and gaps weren't checked against measurements. "], "members": [{"member": "AbBcBbA BaAcAaB AbBcBbA", "r²SCAN+rVV10": 0.0, "LDA": 0.0, "HSE06-D3(BJ)": 0.0}, {"member": "AbBcBbA BcCaCcB AbBcBbA", "r²SCAN+rVV10": 0.0, "LDA": 0.0, "HSE06-D3(BJ)": 0.0}, {"member": "AbBcBbA BcCaCcB CaAbAaC", "r²SCAN+rVV10": 267.8, "LDA": 280.1, "HSE06-D3(BJ)": 259.0}, {"member": "AbBcBbA BcCaCcB CbBaBbC", "r²SCAN+rVV10": 133.2, "LDA": 139.7, "HSE06-D3(BJ)": 128.9}, {"member": "AbBcBbA CaAbAaC AbBcBbA", "r²SCAN+rVV10": 0.0, "LDA": 0.0, "HSE06-D3(BJ)": 0.0}, {"member": "AbBcBbA CaAbAaC AcCbCcA", "r²SCAN+rVV10": -134.1, "LDA": -139.6, "HSE06-D3(BJ)": -129.5}], "agreement": {"margin": 2.0, "all methods": {"on_each_member's_sign": {"agree": 3, "disagree": 0, "too_close_to_tell": 3}, "on_each_pair's_order": {"agree": 12, "disagree": 0, "too_close_to_tell": 3}}, "LDA against r²SCAN+rVV10": {"on_each_member's_sign": {"agree": 3, "disagree": 0, "too_close_to_tell": 3}, "on_each_pair's_order": {"agree": 12, "disagree": 0, "too_close_to_tell": 3}, "mean_difference": 2.22, "mean_absolute_difference_as_percent_of_the_mean_size": 4.5, "mean_absolute_difference_in_changes_between_members_as_percent_of_their_mean_size": 4.5}, "HSE06-D3(BJ) against r²SCAN+rVV10": {"on_each_member's_sign": {"agree": 3, "disagree": 0, "too_close_to_tell": 3}, "on_each_pair's_order": {"agree": 12, "disagree": 0, "too_close_to_tell": 3}, "mean_difference": -1.42, "mean_absolute_difference_as_percent_of_the_mean_size": 3.3, "mean_absolute_difference_in_changes_between_members_as_percent_of_their_mean_size": 3.3}}}, {"quantity": "the binding energy per interface, in meV/Å²"}, {"quantity": "the gap, in eV", "methods_and_checks": ["Plane-wave PAW DFT in VASP, for free-standing layers with static nuclei, each in its method's own structure. Any values in HSE06 or the RPA are instead single points on the r²SCAN+rVV10 structures. Each layer's type of structure is assumed, and it may never have been made in that form. A stacking's letters are its planes' sites from the bottom, with capitals for the anions and a space between layers. A step is the electrostatic potential in the vacuum above less that below. r²SCAN+rVV10's steps are 10% off measured ones in bilayers and 20% in thicker stacks, for BN and dichalcogenides. It puts MoS₂'s above those of WS₂, MoSe₂ and WSe₂, where the one study of all four puts it lowest. Binding energies and gaps weren't checked against measurements. "], "members": [{"member": "AbBcBbA BaAcAaB AbBcBbA", "r²SCAN+rVV10": 2.184, "LDA": 1.985, "HSE06": 2.665}, {"member": "AbBcBbA BcCaCcB AbBcBbA", "r²SCAN+rVV10": 2.103, "LDA": 1.906, "HSE06": 2.585}, {"member": "AbBcBbA BcCaCcB CaAbAaC", "r²SCAN+rVV10": 1.98, "LDA": 1.775, "HSE06": 2.466}, {"member": "AbBcBbA BcCaCcB CbBaBbC", "r²SCAN+rVV10": 2.112, "LDA": 1.913, "HSE06": 2.594}, {"member": "AbBcBbA CaAbAaC AbBcBbA", "r²SCAN+rVV10": 2.096, "LDA": 1.897, "HSE06": 2.578}, {"member": "AbBcBbA CaAbAaC AcCbCcA", "r²SCAN+rVV10": 2.067, "LDA": 1.864, "HSE06": 2.551}], "agreement": {"margin": 0.01, "all methods": {"on_each_member's_sign": {"agree": 6, "disagree": 0}, "on_each_pair's_order": {"agree": 13, "disagree": 0, "too_close_to_tell": 2}}, "LDA against r²SCAN+rVV10": {"on_each_member's_sign": {"agree": 6, "disagree": 0}, "on_each_pair's_order": {"agree": 13, "disagree": 0, "too_close_to_tell": 2}, "mean_difference": -0.2, "mean_absolute_difference_as_percent_of_the_mean_size": 9.6, "mean_absolute_difference_in_changes_between_members_as_percent_of_their_mean_size": 4.5}, "HSE06 against r²SCAN+rVV10": {"on_each_member's_sign": {"agree": 6, "disagree": 0}, "on_each_pair's_order": {"agree": 13, "disagree": 0, "too_close_to_tell": 2}, "mean_difference": 0.483, "mean_absolute_difference_as_percent_of_the_mean_size": 23.1, "mean_absolute_difference_in_changes_between_members_as_percent_of_their_mean_size": 2.7}}}]}